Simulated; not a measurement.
{"formula": "Zn(H2PO2)2", "space_group": "Pmma", "property": "one free layer's structure and bands, and the energy to peel it off the crystal", "method": {"name": "r²SCAN+rVV10, with HSE06 for the gap that is marked so", "program": "dft", "known_error": "In our tests its exfoliation energies lay within the wide scatter of measurements for three crystals and 35% under the one measurement for a fourth, the gaps of 11 monolayers were on average a fifth narrower than tunnelling spectra give on a substrate (which itself narrows them), and the ionisation energies of three dichalcogenides were within 0.15 eV of the usual values on a substrate, so that with the narrow gaps their affinities came out 0.4 to 0.6 eV too large, while wide-gap BN's ionisation energy was 1.5 eV too small. Those tests were all without HSE06."}, "notes": ["The layer's values leave out spin–orbit coupling.", "The shortest contact between the crystal's layers is H–H.", "The layer was relaxed with about 14 Å of vacuum between its images, keeping its symmetry, and wasn't tested for distortions or unstable vibrations. Its cell is converged to about 0.3% by its stress, with any steps made between relaxations in fixed cells.", "The space group and the ground state are the bulk crystal's, as are the sizes of the errors in the later notes, though their warnings about the method hold for the layer too.", "The remaining notes are on the crystal's structure and ground state.", "The gap in r²SCAN+rVV10 is typically 20 to 30% too narrow, by our tests."], "caution": "Some of these results are doubtful; see the notes after them.", "structure": {"free_layer": {"layer_group_in_its_standard_setting": "pmma", "cell": {"a": 5.356, "b": 6.317, "gamma": 90.0}, "columns": ["element", "x", "y", "height_Å"], "atoms": [["Zn", 0.0, 0.0, 0.0], ["Zn", 0.0, 0.5, 0.0], ["H", 0.2064, 0.75, -3.634], ["H", 0.7936, 0.75, -3.634], ["H", 0.5, 0.0721, -1.891], ["H", 0.5, 0.4279, -1.891], ["H", 0.5, 0.5721, 1.891], ["H", 0.5, 0.9279, 1.891], ["H", 0.2064, 0.25, 3.634], ["H", 0.7936, 0.25, 3.634], ["P", 0.0, 0.75, -2.75], ["P", 0.5, 0.25, -1.05], ["P", 0.5, 0.75, 1.05], ["P", 0.0, 0.25, 2.75], ["O", 0.0, 0.5438, -1.989], ["O", 0.0, 0.9562, -1.989], ["O", 0.2617, 0.25, -0.219], ["O", 0.7383, 0.25, -0.219], ["O", 0.2617, 0.75, 0.219], ["O", 0.7383, 0.75, 0.219], ["O", 0.0, 0.0438, 1.989], ["O", 0.0, 0.4562, 1.989]], "relaxed_in": "r²SCAN+rVV10"}, "bulk_crystal": {"cell": {"a": 6.372, "b": 5.358, "c": 7.234}, "sites": [["Zn", "2a", 0, 0, 0], ["H", "4j", 0.0736, 0.5, 0.2624], ["H", "4k", 0.25, 0.2074, 0.5], ["P", "2e", 0.25, 0, 0.6196], ["P", "2f", 0.25, 0.5, 0.1456], ["O", "4i", 0.0461, 0, 0.7271], ["O", "4k", 0.25, 0.2612, 0.0318]], "relaxed_in": "r²SCAN+rVV10", "starting_structure": "a calculated one from the Materials Project"}}, "values": {"exfoliation_energy_meV_per_Å2": 18.1, "exfoliation_energy_meV_per_atom": 28, "layer_band_gap_eV": 5.39, "layer_gap_is_direct": true, "layer_valence_top_at": "Γ", "layer_conduction_bottom_at": "Γ", "layer_band_gap_hse06_eV": 6.28, "layer_ionisation_energy_eV": 6.45, "layer_electron_affinity_eV": 1.06, "layer_magnetic_order": "none", "layer_thickness_between_outermost_nuclei_Å": 7.27, "layer_strain_when_freed_percent": {"least": -0.9, "greatest": 0.0}, "layer_spacing_in_the_crystal_Å": 7.23, "shortest_contact_between_layers_Å": 2.58}, "ground_state": {"method": "r²SCAN+rVV10", "program": "dft", "energy_above_hull_meV_per_atom": 47, "magnetic_order": "none"}, "notes_on_the_results": {"notes": ["Where the edges lie is less sure than the gap, since other valleys may come close.", "In HSE06, by the DFT code, at the same positions and without spin–orbit coupling, the layer's gap is 6.28 eV, direct or nearly so. The crystal's gap in HSE06 is 5.76 eV.", "The lowest empty level lies so near the vacuum's that it may be a diffuse state, which spreads out from the layer's faces. Its depth, and so the gap and the affinity, can depend much on the functional."]}, "run_times": {"this_property": ["r²SCAN+rVV10 single point, 6 runs (22 atoms): from 8 s (80 k-points) to 22 s (20 k-points, cell with vacuum) on 4 vCPUs, summing to 91 s.", "r²SCAN+rVV10 single point (22 atoms, 80 k-points): 3 s on one H100 GPU.", "r²SCAN+rVV10 single point (22 atoms, 80 k-points): 5 s on 16 vCPUs (AMD EPYC).", "r²SCAN+rVV10 relaxation in a fixed cell, 5 runs (22 atoms): from 15 s to 52 s (both of those: 20 k-points, cell with vacuum, 5 steps) on 4 vCPUs, summing to 2.5 min.", "r²SCAN+rVV10 single point with band energies, 2 runs (22 atoms, 20 k-points, cell with vacuum): 7 s (bands at 4 k-points) and 18 s (bands at 48 k-points) on 16 vCPUs (AMD EPYC).", "HSE06 single point with band energies (22 atoms, 12 k-points, bands at 3 k-points, cell with vacuum): 22 s on 32 vCPUs (AMD EPYC).", "HSE06 single point with band energies (22 atoms, 24 k-points, bands at 1 k-point): 14 s on 16 vCPUs (AMD EPYC).", "Together these used 39 vCPU-minutes and 3 s of an H100."]}}